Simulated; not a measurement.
{"formula": "Y3Rh7Si4", "space_group": "C2/m", "property": "plasma frequency and Fermi velocity", "method": {"name": "r²SCAN", "program": "The DFT code and BoltzTraP2 26.3.1", "known_error": "In our tests on 28 metals, its plasma frequencies missed the measured ones by 13% in the median and were mostly too high, most of all in the magnets Fe and FeSn, at 1.7 and 2.6 times the measured."}, "notes": ["BoltzTraP2 interpolated the bands from 686 irreducible k-points. The sums over the Fermi surface are at 300 K, without spin–orbit coupling. The plasma frequency is Drude's, unscreened. All electrons are taken to have one mean free path λ, which isn't calculated. Correlations that make electrons heavier are left out."], "values": {"plasma_frequency_eV": 2.39, "rms_fermi_velocity_1e5_m_per_s": 3.11, "resistivity_times_mean_free_path_1e-16_ohm_m2": 30.1, "lowest_plasma_frequency_eV": 1.77, "highest_plasma_frequency_eV": 3.04, "resistivity_times_mean_free_path_along_best_axis_1e-16_ohm_m2": 20.4, "resistivity_times_mean_free_path_along_worst_axis_1e-16_ohm_m2": 47.3}, "structure": {"cell": {"a": 15.109, "b": 3.986, "c": 9.153, "beta": 125.01}, "sites": [["Y", "2a", 0, 0, 0], ["Y", "4i", 0.3312, 0, 0.336], ["Rh", "2c", 0, 0, 0.5], ["Rh", "4i", 0.1645, 0, 0.4214], ["Rh", "4i", 0.304, 0, 0.9531], ["Rh", "4i", 0.4955, 0, 0.7296], ["Si", "4i", 0.1132, 0, 0.8366], ["Si", "4i", 0.3338, 0, 0.7186]], "relaxed_in": "r²SCAN", "starting_structure": "a calculated one from the Alexandria database"}, "ground_state": {"method": "r²SCAN", "program": "dft", "energy_above_hull_meV_per_atom": 39, "magnetic_order": "none"}, "notes_on_the_results": {"notes": ["The plasma frequency is 3.04 eV along b, 2.19 at 15° from the normal to the bc plane and 1.77 at 15° from c, with a root mean square of 2.39. On their own k-mesh, these sums have 0.36 states per eV and atom at the Fermi level.", "The resistivity times λ is 20.4 × 10⁻¹⁶ Ω m² along b, 33.9 at 12° from the normal to the bc plane and 47.3 at 12° from c, with a harmonic mean of 30.1."]}, "run_times": {"this_property": ["r²SCAN single point with band energies, 5 runs (14 atoms, 225 k-points): from 15 s (bands at 95 k-points) to 33 s (bands at 686 k-points) on 16 vCPUs (AMD EPYC), summing to 2.3 min.", "BoltzTraP2, band interpolation and Boltzmann transport, 3 runs (14 atoms, 7 bands): from 3 s (95 irreducible k-points) to 3 s (686 irreducible k-points) on 4 vCPUs (Intel Xeon), summing to 9 s.", "Together these used 37 vCPU-minutes."]}}